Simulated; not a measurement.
{"formula": "KGaP4O12", "space_group": "C2/m", "property": "dielectric response", "method": {"name": "r²SCAN perturbation theory, at 0 K", "program": "dft", "known_error": "In our tests against measurements, in r²SCAN, electronic permittivities of main-group and closed-shell compounds were typically 4% too high (65 crystals), and static ones under 20 were 4% off (85, mostly measured at room temperature)."}, "notes": ["The indices and the reflectance, at normal incidence, hold well below the gap and above the vibrations, and the polarisability is by Clausius and Mossotti's relation. A single permittivity is a mean over directions, and the single index and the reflectance follow from the mean electronic permittivity. The principal indices are listed lowest first, and the birefringence is their spread.", "Tensors have x along a and y in the plane of a and b, and a Born tensor is that of the atom at its site's listed position, with a row for each direction of the field. An element's sites are numbered in the structure's order.", "The listed frequencies are harmonic, at Γ and transverse, with each degenerate set given once. Stability away from Γ wasn't calculated.", "The remaining notes are on the crystal's structure and ground state.", "The gap in r²SCAN is typically 20 to 30% too narrow, by our tests."], "structure": {"cell": {"a": 16.828, "b": 12.285, "c": 5.134, "beta": 101.08}, "sites": [["K", "4i", 0.0912, 0, 0.7429], ["Ga", "4e", 0.25, 0.25, 0], ["P", "8j", 0.0773, 0.2223, 0.1641], ["P", "8j", 0.1897, 0.3799, 0.4689], ["O", "4g", 0, 0.2851, 0], ["O", "4i", 0.3414, 0, 0.6086], ["O", "8j", 0.0539, 0.1229, 0.2881], ["O", "8j", 0.1081, 0.3149, 0.3821], ["O", "8j", 0.1381, 0.2124, 0.9841], ["O", "8j", 0.2164, 0.3743, 0.7628], ["O", "8j", 0.249, 0.152, 0.694]], "relaxed_in": "r²SCAN", "starting_structure": "a measured one from the Crystallography Open Database"}, "values": {"static_permittivity": 5.31, "electronic_permittivity": 2.3, "ionic_permittivity": 3.0, "refractive_index": 1.52, "principal_refractive_indices": [1.513, 1.514, 1.527], "birefringence": 0.015, "reflectance_below_the_gap": 0.042, "electronic_polarisability_Å3_per_formula_unit": 18.8, "static_permittivity_tensor": [[5.57, 0, 0.02], [0, 5.07, 0], [0.02, 0, 5.28]], "electronic_permittivity_tensor": [[2.3, 0, 0.02], [0, 2.29, 0], [0.02, 0, 2.32]], "born_charges_e": [{"site": "K", "mean": 1.26, "tensor": [[1.17, 0, -0.03], [0, 1.38, 0], [-0.01, 0, 1.21]]}, {"site": "Ga", "mean": 3.37, "tensor": [[3.48, -0.13, -0.42], [-0.08, 2.82, 0.05], [-0.32, -0.51, 3.81]]}, {"site": "P1", "mean": 3.41, "tensor": [[4.1, 0.22, 0.53], [0.42, 2.89, 0.39], [0.36, 0.08, 3.22]]}, {"site": "P2", "mean": 3.63, "tensor": [[3.04, 0.22, 0.09], [-0.22, 4.32, -0.25], [0.18, 0.45, 3.52]]}, {"site": "O1", "mean": -1.66, "tensor": [[-2.54, 0, -1.23], [0, -0.98, 0], [-1.03, 0, -1.47]]}, {"site": "O2", "mean": -1.83, "tensor": [[-0.76, 0, -0.07], [0, -3.76, 0], [-0.1, 0, -0.98]]}, {"site": "O3", "mean": -1.3, "tensor": [[-1.29, -0.25, 0.01], [-0.28, -1.4, 0.26], [0.04, 0.29, -1.21]]}, {"site": "O4", "mean": -1.68, "tensor": [[-1.7, -0.89, -0.62], [-0.81, -1.8, -0.82], [-0.59, -0.9, -1.53]]}, {"site": "O5", "mean": -1.55, "tensor": [[-2.38, -0.16, 0.54], [-0.16, -0.95, -0.1], [0.39, -0.01, -1.32]]}, {"site": "O6", "mean": -1.53, "tensor": [[-0.95, 0.07, -0.14], [0.14, -1.38, 0.54], [-0.12, 0.42, -2.27]]}, {"site": "O7", "mean": -1.53, "tensor": [[-1.49, 0.23, 0.47], [0.36, -1.41, -0.42], [0.47, -0.38, -1.7]]}], "infrared_active_frequencies_cm-1": [72, 80, 82, 98, 120, 128, 138, 144, 164, 178, 181, 206, 211, 216, 227, 243, 248, 251, 275, 306, 311, 318, 348, 353, 363, 390, 420, 429, 466, 476, 501, 504, 514, 546, 555, 580, 595, 622, 718, 746, 765, 772, 920, 966, 1078, 1084, 1085, 1095, 1148, 1149, 1206, 1214, 1287, 1294], "permittivity_that_each_adds": [0.11, 0.03, 0.27, 0.11, 0.11, 0.04, 0.08, 0.12, 0.1, 0.02, 0.06, 0.06, 0.03, 0.02, 0.19, 0.01, 0.0, 0.08, 0.06, 0.12, 0.04, 0.15, 0.0, 0.02, 0.04, 0.0, 0.15, 0.03, 0.13, 0.12, 0.01, 0.04, 0.01, 0.01, 0.04, 0.03, 0.0, 0.01, 0.01, 0.01, 0.02, 0.01, 0.18, 0.17, 0.02, 0.0, 0.02, 0.0, 0.0, 0.03, 0.0, 0.07, 0.03, 0.02], "other_optical_frequencies_cm-1": [46, 88, 97, 102, 115, 118, 121, 123, 149, 180, 183, 187, 211, 231, 231, 244, 255, 300, 302, 337, 342, 366, 385, 413, 445, 449, 464, 476, 496, 528, 529, 546, 590, 590, 609, 728, 729, 765, 791, 883, 1027, 1038, 1047, 1101, 1110, 1158, 1179, 1186, 1207, 1291, 1326], "highest_polar_longitudinal_frequency_cm-1": 1333}, "ground_state": {"method": "r²SCAN", "program": "dft", "energy_above_hull_meV_per_atom": 0, "magnetic_order": "none"}, "notes_on_the_results": {"notes": ["Of the 3.00 that the ions add to the mean permittivity, 0.27 comes from the vibration at 82 cm⁻¹ (kinetic energy 47% O, 34% K and 14% Ga). The lowest vibration that adds 0.1 or more is at 72 cm⁻¹ (57% K, 27% O and 12% Ga), and adds 0.11. The polar vibrations' mean frequency, weighted by what each adds and taken over inverse squares, is 159 cm⁻¹.", "The lowest optical vibration's kinetic energy is 89% O, and the highest one's 57% O and 43% P.", "The structure's symmetry forbids piezoelectricity."]}, "run_times": {"this_property": ["r²SCAN DFPT Γ-point phonons, permittivity and Born charges with their ground state (36 atoms, 24 k-points, further k-points of its own for the field's response): 2.9 min on 16 vCPUs (AMD EPYC)."]}}